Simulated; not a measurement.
{"material": "amorphous Sb₃₆Se₆₄", "nominal_atomic_percent": {"Sb": 36.0, "Se": 64.0}, "how_its_cells_were_made": "A learned potential (a NEP) cooled 6 melts of about 100 atoms (starting temperature 1200 K) at 0.7 to 2.1 K/ps, under 0.3 GPa, and another, PET-MAD, annealed them. VASP, in r²SCAN+rVV10 without spin, then relaxed each glass's atoms and volume at 0 K. The melts were cooled under a load, which was chosen to bring six trial glasses near their measured densities. So fast a quench leaves more disorder than a real glass has, and the composition may really crystallise or unmix.", "cell": "Number 6 of 6. One cell's values scatter about the glass's.", "atoms_in_the_cell": {"Sb": 36, "Se": 64}, "structure": {"method": "A learned potential's quench, last relaxed in r²SCAN+rVV10 by our DFT code.", "cubic_cell_side_angstrom": 14.428, "positions_angstrom": {"Sb": [[13.45, 8.85, 13.65], [10.81, 12.05, 7.31], [13.16, 8.71, 7.18], [6.63, 2.85, 8.58], [7.02, 1.79, 4.0], [5.88, 0.39, 11.14], [7.02, 12.14, 8.24], [9.06, 8.68, 9.17], [12.66, 1.43, 9.99], [5.51, 6.51, 11.51], [3.84, 9.41, 9.01], [5.88, 2.12, 0.35], [14.08, 13.99, 1.88], [9.93, 6.31, 12.12], [7.51, 11.71, 0.2], [0.72, 4.78, 6.85], [11.0, 4.73, 4.02], [0.26, 1.78, 13.3], [1.24, 6.26, 1.42], [12.09, 5.34, 0.24], [8.35, 9.5, 3.08], [8.01, 5.92, 5.81], [2.25, 2.11, 9.43], [0.5, 11.14, 10.21], [4.39, 8.74, 0.56], [4.76, 5.59, 3.23], [3.62, 12.2, 12.53], [3.52, 0.62, 3.69], [4.42, 11.36, 4.57], [10.96, 0.75, 5.33], [11.02, 11.97, 1.87], [2.0, 8.22, 4.91], [12.57, 13.02, 12.56], [8.71, 2.8, 11.89], [11.89, 5.03, 9.12], [0.68, 12.09, 5.27]], "Se": [[13.14, 2.08, 4.71], [1.79, 7.13, 7.29], [14.07, 1.28, 6.76], [11.14, 2.87, 2.11], [12.76, 6.15, 2.66], [8.23, 8.19, 11.66], [1.05, 8.56, 10.29], [4.7, 2.71, 4.78], [5.13, 8.2, 2.98], [7.67, 9.12, 0.55], [11.87, 12.8, 4.96], [2.63, 10.69, 6.39], [4.58, 11.32, 0.67], [3.05, 11.85, 9.6], [9.0, 11.2, 9.77], [8.42, 3.33, 5.78], [7.32, 3.47, 2.03], [3.37, 5.29, 0.24], [8.49, 12.52, 6.14], [5.53, 0.09, 1.91], [0.3, 14.12, 11.43], [6.03, 9.88, 7.46], [3.02, 5.83, 10.81], [4.52, 0.79, 8.88], [10.18, 11.68, 13.87], [1.6, 0.05, 6.22], [0.34, 3.26, 1.31], [5.44, 6.13, 5.72], [10.74, 9.58, 6.53], [10.91, 9.53, 2.69], [8.5, 4.74, 13.63], [3.73, 0.4, 12.68], [0.02, 4.51, 9.32], [4.83, 13.72, 5.55], [7.82, 0.84, 13.48], [10.9, 2.75, 8.38], [4.97, 9.07, 11.34], [2.16, 5.55, 3.91], [13.99, 6.35, 13.15], [12.5, 0.59, 14.38], [1.82, 8.81, 1.39], [12.49, 3.12, 11.94], [6.33, 6.14, 9.06], [9.96, 1.0, 2.89], [1.77, 14.39, 0.52], [8.03, 0.78, 9.45], [12.05, 6.16, 6.75], [11.62, 8.26, 9.96], [10.91, 14.13, 10.93], [8.4, 4.94, 9.27], [2.65, 3.04, 0.86], [3.01, 3.66, 7.58], [6.04, 12.2, 11.52], [1.47, 9.16, 12.56], [8.87, 6.24, 3.37], [2.89, 3.6, 11.59], [13.61, 11.52, 1.3], [13.85, 11.55, 7.88], [6.15, 3.2, 11.22], [10.69, 7.5, 14.33], [13.93, 8.95, 4.64], [7.93, 12.1, 2.75], [2.39, 12.1, 3.13], [12.21, 9.97, 11.48]]}}, "density": {"method": "The volume that VASP's r²SCAN+rVV10 gave after the learned potential's quench.", "known_error": "It was about 4% under the measured density in 32 chalcogenide glasses and films.", "g_per_cm3": 5.22}, "thermal_conductivity": {"method": "Calculated by the harmonic theory of Allen and Feldman, in r²SCAN+rVV10 without spin, by our plane-wave PAW DFT code. That relaxed the cell's atoms again at its volume, to 0.003 eV/Å, and found its force constants by perturbation theory, at 300 eV and Γ. They were interpolated to 4×4×4 wavevectors. The long-ranged forces of the Born charges are left out in this cell, where the filled and empty levels at that k-point, which may be a defect's, lie within 0.5 eV, and the levels there are smeared by 0.05 eV. A mode's diffusivity sums its couplings to the others by the heat flux, and we gave that sum's delta function a Gaussian's standard deviation of 0.33 meV, which is four spacings of the lower half of the modes. The modes have Bose–Einstein statistics, and the structure is frozen at every temperature. Anharmonicity, the long free paths of sound waves, any electrons' heat and a film's interfaces are left out.", "known_error": "It usually reads low, and it failed its check on changes. For about 35 chalcogenide glasses and films at room temperature, it gave a median of about 0.75 of the measured value, and 0.6 to 1.15 for eight in ten. Most bulk selenides read about 0.7, as did Ge₂Sb₂Te₅, the best-measured film, while one laboratory's films and two Te-rich glasses mostly read high. It followed the changes among bulk Ge–Ga–Se glasses, but among like tellurides it did worse than assuming none. Other temperatures are unchecked, and many such glasses soften or crystallise below 600 K.", "cautions": ["Some of these results are doubtful; see the notes after them."], "at_300_k_w_per_m_k": 0.169, "along_x_y_and_z_at_300_k_w_per_m_k": [0.172, 0.181, 0.155], "by_temperature_w_per_m_k": {"100 K": 0.152, "150 K": 0.162, "200 K": 0.166, "250 K": 0.168, "300 K": 0.169, "400 K": 0.17, "500 K": 0.171, "600 K": 0.171}, "notes_on_the_results": {"cautions": ["In this cell, some interpolated modes away from Γ are imaginary, and are left out."]}}, "notes_on_the_results": {"remarks": ["1 of the 6 melts showed Bragg peaks at first, and ended amorphous only when cooled again, faster."]}, "run_times": ["r²SCAN+rVV10 relaxation, perturbation theory and Allen–Feldman sums in our DFT code (100 atoms): 958 s on 16 vCPUs (AMD EPYC)."]}